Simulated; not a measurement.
{"formula": "Sc2CBr2", "space_group": "P-3m1", "property": "relaxed structure and formation energy", "method": {"name": "r²SCAN+rVV10", "program": "dft", "known_error": "On layered crystals in our tests, it missed measured formation enthalpies by 0.08 eV per atom and volumes by 1.9% on average. Its competing phases and elements may have used any of our builds. Put on one zero, their energies agreed within 0.13 meV per atom in nine of ten, but about one magnetic run in fifty ended in another state."}, "notes": ["The hull is built from a list of measured and predicted phases of these elements, in the same method. Most of those were relaxed by a learned potential and then loosely by DFT, which in a few left the potential's cell as it was.", "In our tests the cohesive energies of 22 transition metals missed by 0.4 eV per atom on average, and a compound carries its elements' errors in proportion.", "The formation energy is relative to hcp Sc (ferromagnetic in r²SCAN+rVV10, unlike the real metal; the moments lower that metal by about 40 meV per Sc atom), graphite and solid Br₂."], "caution": "Some of these results are doubtful; see the notes after them.", "values": {"formation_energy_eV_per_atom": -1.526, "energy_above_hull_meV_per_atom": 0, "cohesive_energy_eV_per_atom": 5.35, "band_gap_eV": 0.97, "gap_is_direct": false, "least_direct_gap_eV": 1.43, "density_g_per_cm3": 4.37, "volume_Å3_per_atom": 19.9, "magnetic_order": "none", "dimensions_of_bonding": 2, "is_polar": false, "nearest_neighbours_Å": {"Sc–C": 2.36, "Sc–Br": 2.72}, "neighbours": {"Sc": "3 C at 2.36 Å, 3 Br at 2.72 Å and 3 Sc at 3.16 Å [ScC₃Br₃ octahedron, angles 80 to 96°]", "C": "6 Sc at 2.36 Å", "Br": "3 Sc at 2.72 Å"}, "lowest_mixture_of_other_formulas": [{"formula": "Sc4C2Br3", "space_group": "Pnma", "share_of_atoms": 0.568, "formation_energy_eV_per_atom": -1.399, "structure_is_by_analogy": true}, {"formula": "Sc7C2Br10", "space_group": "C2/m", "share_of_atoms": 0.4, "formation_energy_eV_per_atom": -1.688, "structure_is_by_analogy": true}, {"formula": "C", "share_of_atoms": 0.032}], "energy_above_that_mixture_meV_per_atom": -56}, "structure": {"cell": {"a": 3.504, "c": 9.359}, "sites": [["Sc", "2d", "1/3", "2/3", 0.1294], ["C", "1a", 0, 0, 0], ["Br", "2d", "1/3", "2/3", 0.6756]], "relaxed_in": "r²SCAN+rVV10", "before_relaxation": {"source": "a calculated one from the Open Quantum Materials Database", "space_group": "P-3m1", "cell": {"a": 3.521, "c": 10.273}, "sites": [["Sc", "2d", "1/3", "2/3", 0.1181], ["C", "1a", 0, 0, 0], ["Br", "2d", "1/3", "2/3", 0.7028]]}}, "notes_on_the_results": {"notes": ["DFT reaches this structure both by itself and after a learned potential has taken the relaxation's first steps. No distortion of lower symmetry was looked for, except any that an order of spins or orbitals brings, so the crystal may be unstable against one.", "Through its 3 C and 3 Br, Sc shares edges with 9 Sc, and corners with 3 Sc (Sc–C–Sc 180°).", "The strongest bonds, judged by their lengths, form layers, and the shortest contact between those is Br–Br at 3.86 Å.", "Another structure of this formula, one built by analogy with a form of Lu₂CCl₂, in space group R-3m, is level with the crystal, and has nearly the same volume.", "No moments survive from a start with parallel spins.", "The band gap is indirect, from Γ to M. The least direct gap lies at M.", "At its size, the gap in r²SCAN+rVV10 is typically 20 to 40% too narrow, by our tests, and can be under half the real one."]}, "run_times": {"relaxation_and_ground_state": ["The learned potential PET-MAD, first guess at the structure, which DFT may not use (5 atoms): 15 s on 4 vCPUs (AMD EPYC).", "r²SCAN+rVV10 single point, 4 runs (5 atoms): from 5 s (432 k-points) to 8 s (144 k-points, spin-polarised) on 4 vCPUs, summing to 26 s.", "r²SCAN+rVV10 relaxation, 5 runs (5 atoms): from 6 s (144 k-points, 4 steps) to 12 s (432 k-points, 5 steps) on 4 vCPUs, summing to 45 s.", "r²SCAN+rVV10 single point with band energies, 3 runs (5 atoms, 243 k-points): from 6 s (bands at 139 k-points) to 7 s (bands at 20 k-points) on 4 vCPUs, summing to 19 s.", "Together these used 7.0 vCPU-minutes."]}}